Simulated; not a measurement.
{"formula": "Ba3Al2Sn2", "space_group": "Immm", "property": "shifts of the vibrations at Γ with pressure", "method": {"name": "harmonic modes at Γ, from force constants by perturbation theory in r²SCAN, in cells with 2% less and more volume, with the shape and atoms relaxed", "program": "The DFT code, with our own scripts for the modes and their slopes", "known_error": "In our only test on a metal, Sb, the slope was nearly twice the measured one, while in 14 insulators without moments, half of 62 measured slopes, all under 10 cm⁻¹ per GPa, were met within 0.4."}, "notes": ["A Grüneisen parameter is −d ln ν/d ln V, and a slope is that times the frequency over the bulk modulus, both at zero pressure and 0 K.", "Under 50 cm⁻¹ neither a Grüneisen parameter nor a slope counts as a value, since a small error in the forces can change them much.", "In our tests, two codes' Grüneisen parameters differed by up to 0.15 for lines above 170 cm⁻¹, and mostly by up to 0.4 for those from 90 to 150, and none under 90 was compared. For a line near 90 cm⁻¹ that pressure softens fast, they were −5.9 and −4.4.", "In our tests on 20 non-magnetic metals in r²SCAN, 1.5 times the k-points along each axis changed the highest line's Grüneisen parameter by 3% or less in 18, and by 10 and 14% in the other two.", "The k-points can move a metal's low modes far: in our tests a denser mesh raised one by half in one metal, and made a large imaginary one real in another.", "The values leave out spin–orbit coupling."], "caution": "Some of these results are doubtful; see the notes after them.", "values": {"highest_mode_slope_cm-1_per_GPa": 10.7, "highest_mode_gruneisen_parameter": 0.96, "least_gruneisen_parameter_of_modes_from_50_cm-1": 0.81, "modes": [{"frequency_cm-1": 47, "symmetry": "B3g", "allowed_in": "Raman", "gruneisen_parameter": null, "slope_cm-1_per_GPa": null, "kinetic_energy_and_motion": "Sn 58%, Ba 39%"}, {"frequency_cm-1": 49, "symmetry": "B2g", "allowed_in": "Raman", "gruneisen_parameter": null, "slope_cm-1_per_GPa": null, "kinetic_energy_and_motion": "Ba 67%, Sn 30%"}, {"frequency_cm-1": 68, "symmetry": "B2u", "allowed_in": "infrared", "gruneisen_parameter": 1.7, "slope_cm-1_per_GPa": 3.4, "kinetic_energy_and_motion": "Ba 88%"}, {"frequency_cm-1": 68, "symmetry": "B3u", "allowed_in": "infrared", "gruneisen_parameter": 1.0, "slope_cm-1_per_GPa": 2.1, "kinetic_energy_and_motion": "Ba 96%"}, {"frequency_cm-1": 77, "symmetry": "B1u", "allowed_in": "infrared", "gruneisen_parameter": 1.4, "slope_cm-1_per_GPa": 3.2, "kinetic_energy_and_motion": "Ba 99%"}, {"frequency_cm-1": 79, "symmetry": "Ag", "allowed_in": "Raman", "gruneisen_parameter": 1.8, "slope_cm-1_per_GPa": 4.2, "kinetic_energy_and_motion": "Ba 98%"}, {"frequency_cm-1": 89, "symmetry": "B1u", "allowed_in": "infrared", "gruneisen_parameter": 2.1, "slope_cm-1_per_GPa": 5.6, "kinetic_energy_and_motion": "Sn 53%, Ba 42%"}, {"frequency_cm-1": 92, "symmetry": "B2u", "allowed_in": "infrared", "gruneisen_parameter": 1.6, "slope_cm-1_per_GPa": 4.4, "kinetic_energy_and_motion": "Sn 57%, Ba 42%"}, {"frequency_cm-1": 93, "symmetry": "B3g", "allowed_in": "Raman", "gruneisen_parameter": 1.7, "slope_cm-1_per_GPa": 4.7, "kinetic_energy_and_motion": "Ba 51%, Sn 41%"}, {"frequency_cm-1": 94, "symmetry": "B3u", "allowed_in": "infrared", "gruneisen_parameter": 1.4, "slope_cm-1_per_GPa": 4.0, "kinetic_energy_and_motion": "Sn 49%, Ba 44%"}, {"frequency_cm-1": 96, "symmetry": "B2g", "allowed_in": "Raman", "gruneisen_parameter": 1.4, "slope_cm-1_per_GPa": 4.0, "kinetic_energy_and_motion": "Sn 58%, Ba 33%"}, {"frequency_cm-1": 102, "symmetry": "Ag", "allowed_in": "Raman", "gruneisen_parameter": 1.2, "slope_cm-1_per_GPa": 3.8, "kinetic_energy_and_motion": "Sn 97%"}, {"frequency_cm-1": 130, "symmetry": "B3g", "allowed_in": "Raman", "gruneisen_parameter": 1.2, "slope_cm-1_per_GPa": 4.7, "kinetic_energy_and_motion": "Al 90%"}, {"frequency_cm-1": 154, "symmetry": "B2u", "allowed_in": "infrared", "gruneisen_parameter": 1.2, "slope_cm-1_per_GPa": 5.8, "kinetic_energy_and_motion": "Al 89%"}, {"frequency_cm-1": 220, "symmetry": "B1u", "allowed_in": "infrared", "gruneisen_parameter": 0.81, "slope_cm-1_per_GPa": 5.4, "kinetic_energy_and_motion": "Al 87%"}, {"frequency_cm-1": 249, "symmetry": "B3u", "allowed_in": "infrared", "gruneisen_parameter": 1.38, "slope_cm-1_per_GPa": 10.3, "kinetic_energy_and_motion": "Al 84%, Sn 15%"}, {"frequency_cm-1": 257, "symmetry": "B2g", "allowed_in": "Raman", "gruneisen_parameter": 1.16, "slope_cm-1_per_GPa": 9.0, "kinetic_energy_and_motion": "Al 88%"}, {"frequency_cm-1": 372, "symmetry": "Ag", "allowed_in": "Raman", "gruneisen_parameter": 0.96, "slope_cm-1_per_GPa": 10.7, "kinetic_energy_and_motion": "Al 99%"}], "bulk_modulus_GPa": 33, "percent_change_of_axes_for_1_percent_of_volume": {"a": 0.27, "b": 0.38, "c": 0.35}}, "structure": {"cell": {"a": 4.614, "b": 5.286, "c": 20.721}, "sites": [["Ba", "2a", 0, 0, 0], ["Ba", "4j", 0.5, 0, 0.182], ["Al", "4i", 0, 0, 0.4385], ["Sn", "4j", 0.5, 0, 0.3644]], "relaxed_in": "r²SCAN", "starting_structure": "a measured one from the Crystallography Open Database"}, "ground_state": {"method": "r²SCAN", "program": "dft", "energy_above_hull_meV_per_atom": 0, "magnetic_order": "none"}, "notes_on_the_results": {"notes": ["If it's really a metal, free electrons largely hide the infrared lines.", "A separate calculation of its harmonic spectrum, by frozen waves, found no imaginary mode at its own wavevectors."]}, "run_times": {"this_property": ["r²SCAN relaxation in a fixed cell, 6 runs (7 atoms, 392 k-points): from 9 s (1 step) to 26 s (5 steps) on 16 vCPUs (AMD EPYC), summing to 89 s.", "r²SCAN DFPT Γ-point phonons with their ground state, 3 runs (7 atoms, 392 k-points): 12 to 13 min each on 16 vCPUs (AMD EPYC), summing to 38 min.", "Together these used 11 vCPU-hours."]}}